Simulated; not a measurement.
{"series": "Ions by the loss of Me from InMe₃₋ₙ(OH)ₙ, in the gas", "what_changes": "the number of Me ligands that OH replaces, n", "about": "These values are gathered from the members' own records, and the series may have further members that aren't given here. A pair of members is compared in the methods that have both. The methods disagree on it if two put it in opposite orders, each by more than any stated margin, and it's otherwise too close to tell if one is within that margin. Signs are counted likewise. A percentage is null where the mean size is within the margin. Agreement between methods doesn't show that they're right.", "quantities": [{"quantity": "the threshold at 0 K of dissociative attachment, with the electron on what is lost, in eV", "methods_and_checks": ["A threshold is the least energy that an electron has to bring for the parts at rest, with no barrier or resonance calculated, and a negative one means that the step gives out energy. Single points in PySCF, in a triple-zeta basis with diffuse functions (quadruple zeta for CCSD(T)), on ωB97X-D3(BJ) structures, with a shared spin–orbit shift and, unless the value is vertical, zero-point energy. A member may never have been made. Each ion has the lowest form that any start reached. Other isomers weren't searched for, and may lie lower. Thresholds of attachment aren't checked against measurements."], "members": [{"member": "e⁻ + InMe3 → InMe2 + CH3⁻", "ωB97M-V": 2.68, "PBE0-D3(BJ)": 2.67, "r²SCAN-D4": 2.55, "B2GP-PLYP-D3(BJ)": 2.67, "CCSD(T)": 2.66}, {"member": "e⁻ + InMe2(OH) → InMe(OH) + CH3⁻", "ωB97M-V": 2.62, "PBE0-D3(BJ)": 2.6, "r²SCAN-D4": 2.46, "B2GP-PLYP-D3(BJ)": 2.61, "CCSD(T)": 2.59}, {"member": "e⁻ + InMe(OH)2 → In(OH)2 + CH3⁻", "ωB97M-V": 2.64, "PBE0-D3(BJ)": 2.61, "r²SCAN-D4": 2.47, "B2GP-PLYP-D3(BJ)": 2.64, "CCSD(T)": 2.64}], "agreement": {"margin": 0.05, "all methods": {"on_each_member's_sign": {"agree": 3, "disagree": 0}, "on_each_pair's_order": {"agree": 1, "disagree": 0, "too_close_to_tell": 2}}, "PBE0-D3(BJ) against ωB97M-V": {"on_each_member's_sign": {"agree": 3, "disagree": 0}, "on_each_pair's_order": {"agree": 1, "disagree": 0, "too_close_to_tell": 2}, "mean_difference": -0.02, "mean_absolute_difference_as_percent_of_the_mean_size": 0.8, "mean_absolute_difference_in_changes_between_members_as_percent_of_their_mean_size": null}, "r²SCAN-D4 against ωB97M-V": {"on_each_member's_sign": {"agree": 3, "disagree": 0}, "on_each_pair's_order": {"agree": 1, "disagree": 0, "too_close_to_tell": 2}, "mean_difference": -0.153, "mean_absolute_difference_as_percent_of_the_mean_size": 5.8, "mean_absolute_difference_in_changes_between_members_as_percent_of_their_mean_size": null}, "B2GP-PLYP-D3(BJ) against ωB97M-V": {"on_each_member's_sign": {"agree": 3, "disagree": 0}, "on_each_pair's_order": {"agree": 1, "disagree": 0, "too_close_to_tell": 2}, "mean_difference": -0.00667, "mean_absolute_difference_as_percent_of_the_mean_size": 0.3, "mean_absolute_difference_in_changes_between_members_as_percent_of_their_mean_size": null}, "CCSD(T) against ωB97M-V": {"on_each_member's_sign": {"agree": 3, "disagree": 0}, "on_each_pair's_order": {"agree": 1, "disagree": 0, "too_close_to_tell": 2}, "mean_difference": -0.0167, "mean_absolute_difference_as_percent_of_the_mean_size": 0.6, "mean_absolute_difference_in_changes_between_members_as_percent_of_their_mean_size": null}}}, {"quantity": "the threshold at 0 K of dissociative ionisation, in eV", "methods_and_checks": ["A threshold is the least energy that an electron has to bring for the parts at rest, with no barrier or resonance calculated, and a negative one means that the step gives out energy. Single points in PySCF, in a triple-zeta basis with diffuse functions (quadruple zeta for CCSD(T)), on ωB97X-D3(BJ) structures, with a shared spin–orbit shift and, unless the value is vertical, zero-point energy. A member may never have been made. Each ion has the lowest form that any start reached. Other isomers weren't searched for, and may lie lower. The check that follows covers only the members that are marked as within it. On 16 measured thresholds of dissociative ionisation (of halomethanes, three hydrides and three carbonyls), ωB97M-V is off by a mean of 0.25 eV (2.1%), which passes the limit of 3% that was set beforehand, as do its trends."], "members": [{"member": "e⁻ + InMe3 → InMe2⁺ + CH3 + 2 e⁻", "ωB97M-V": 8.55, "PBE0-D3(BJ)": 8.41, "r²SCAN-D4": 8.31, "B2GP-PLYP-D3(BJ)": 8.41, "CCSD(T)": 8.57}, {"member": "e⁻ + InMe2(OH) → InMe(OH)⁺ + CH3 + 2 e⁻", "ωB97M-V": 9.32, "PBE0-D3(BJ)": 9.19, "r²SCAN-D4": 9.09, "B2GP-PLYP-D3(BJ)": 9.21, "CCSD(T)": 9.34}, {"member": "e⁻ + InMe(OH)2 → In(OH)2⁺ + CH3 + 2 e⁻", "ωB97M-V": 10.38, "PBE0-D3(BJ)": 10.26, "r²SCAN-D4": 10.14, "B2GP-PLYP-D3(BJ)": 10.31, "CCSD(T)": 10.4}], "agreement": {"margin": 0.05, "all methods": {"on_each_member's_sign": {"agree": 3, "disagree": 0}, "on_each_pair's_order": {"agree": 3, "disagree": 0}}, "PBE0-D3(BJ) against ωB97M-V": {"on_each_member's_sign": {"agree": 3, "disagree": 0}, "on_each_pair's_order": {"agree": 3, "disagree": 0}, "mean_difference": -0.13, "mean_absolute_difference_as_percent_of_the_mean_size": 1.4, "mean_absolute_difference_in_changes_between_members_as_percent_of_their_mean_size": 1.1}, "r²SCAN-D4 against ωB97M-V": {"on_each_member's_sign": {"agree": 3, "disagree": 0}, "on_each_pair's_order": {"agree": 3, "disagree": 0}, "mean_difference": -0.237, "mean_absolute_difference_as_percent_of_the_mean_size": 2.5, "mean_absolute_difference_in_changes_between_members_as_percent_of_their_mean_size": 0.5}, "B2GP-PLYP-D3(BJ) against ωB97M-V": {"on_each_member's_sign": {"agree": 3, "disagree": 0}, "on_each_pair's_order": {"agree": 3, "disagree": 0}, "mean_difference": -0.107, "mean_absolute_difference_as_percent_of_the_mean_size": 1.1, "mean_absolute_difference_in_changes_between_members_as_percent_of_their_mean_size": 3.8}, "CCSD(T) against ωB97M-V": {"on_each_member's_sign": {"agree": 3, "disagree": 0}, "on_each_pair's_order": {"agree": 3, "disagree": 0}, "mean_difference": 0.02, "mean_absolute_difference_as_percent_of_the_mean_size": 0.2, "mean_absolute_difference_in_changes_between_members_as_percent_of_their_mean_size": 0.0}}}, {"quantity": "the threshold at 0 K of dissociative attachment, with the electron on what remains, in eV", "methods_and_checks": ["A threshold is the least energy that an electron has to bring for the parts at rest, with no barrier or resonance calculated, and a negative one means that the step gives out energy. Single points in PySCF, in a triple-zeta basis with diffuse functions (quadruple zeta for CCSD(T)), on ωB97X-D3(BJ) structures, with a shared spin–orbit shift and, unless the value is vertical, zero-point energy. A member may never have been made. Each ion has the lowest form that any start reached. Other isomers weren't searched for, and may lie lower. Thresholds of attachment aren't checked against measurements."], "members": [{"member": "e⁻ + InMe3 → InMe2⁻ + CH3", "ωB97M-V": 1.5, "PBE0-D3(BJ)": 1.44, "r²SCAN-D4": 1.25, "B2GP-PLYP-D3(BJ)": 1.39, "CCSD(T)": 1.39}, {"member": "e⁻ + InMe2(OH) → InMe(OH)⁻ + CH3", "ωB97M-V": 1.02, "PBE0-D3(BJ)": 0.98, "r²SCAN-D4": 0.79, "B2GP-PLYP-D3(BJ)": 0.92, "CCSD(T)": 0.94}, {"member": "e⁻ + InMe(OH)2 → In(OH)2⁻ + CH3", "ωB97M-V": 0.29, "PBE0-D3(BJ)": 0.26, "r²SCAN-D4": 0.07, "B2GP-PLYP-D3(BJ)": 0.18, "CCSD(T)": 0.22}], "agreement": {"margin": 0.05, "all methods": {"on_each_member's_sign": {"agree": 3, "disagree": 0}, "on_each_pair's_order": {"agree": 3, "disagree": 0}}, "PBE0-D3(BJ) against ωB97M-V": {"on_each_member's_sign": {"agree": 3, "disagree": 0}, "on_each_pair's_order": {"agree": 3, "disagree": 0}, "mean_difference": -0.0433, "mean_absolute_difference_as_percent_of_the_mean_size": 4.6, "mean_absolute_difference_in_changes_between_members_as_percent_of_their_mean_size": 2.5}, "r²SCAN-D4 against ωB97M-V": {"on_each_member's_sign": {"agree": 3, "disagree": 0}, "on_each_pair's_order": {"agree": 3, "disagree": 0}, "mean_difference": -0.233, "mean_absolute_difference_as_percent_of_the_mean_size": 24.9, "mean_absolute_difference_in_changes_between_members_as_percent_of_their_mean_size": 2.5}, "B2GP-PLYP-D3(BJ) against ωB97M-V": {"on_each_member's_sign": {"agree": 3, "disagree": 0}, "on_each_pair's_order": {"agree": 3, "disagree": 0}, "mean_difference": -0.107, "mean_absolute_difference_as_percent_of_the_mean_size": 11.4, "mean_absolute_difference_in_changes_between_members_as_percent_of_their_mean_size": 0.8}, "CCSD(T) against ωB97M-V": {"on_each_member's_sign": {"agree": 3, "disagree": 0}, "on_each_pair's_order": {"agree": 3, "disagree": 0}, "mean_difference": -0.0867, "mean_absolute_difference_as_percent_of_the_mean_size": 9.3, "mean_absolute_difference_in_changes_between_members_as_percent_of_their_mean_size": 3.3}}}]}